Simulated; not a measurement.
{"formula": "Rb4MgBr6", "space_group": "R-3c", "property": "electric field gradients and quadrupole couplings", "method": {"name": "r²SCAN+rVV10", "program": "dft", "known_error": "In our tests on 74 crystals, 83 quadrupole couplings of various elements lay typically 10% from the measured ones, and within 25% four times in five, though small ones can be far off."}, "notes": ["The gradients are for atoms at rest. Vzz is the tensor's principal value of largest size. A coupling is the size of eQVzz/h, for the isotope's tabulated quadrupole moment Q (Stone, IAEA, INDC(NDS)-0833, 2021). A site's number counts its element's sites in the structure's order.", "The remaining notes are on the crystal's structure and ground state.", "The gap of a halide in r²SCAN+rVV10 is typically 25 to 35% too narrow, by our tests."], "structure": {"cell": {"a": 12.833, "c": 16.159}, "sites": [["Rb", "6a", 0, 0, 0.25], ["Rb", "18e", 0.3724, 0, 0.25], ["Mg", "6b", 0, 0, 0], ["Br", "36f", 0.0273, 0.1852, 0.4031]], "relaxed_in": "r²SCAN+rVV10", "starting_structure": "a calculated one from the Alexandria database"}, "values": {"sites": {"Rb1": {"Vzz_1e21_V_per_m2": -5.62, "asymmetry": 0.0, "isotope": "87Rb", "quadrupole_coupling_size_MHz": 18.1, "highest_NQR_line_MHz": 9.06}, "Rb2": {"Vzz_1e21_V_per_m2": -2.89, "asymmetry": 0.06, "isotope": "87Rb", "quadrupole_coupling_size_MHz": 9.33, "highest_NQR_line_MHz": 4.67}, "Mg": {"Vzz_1e21_V_per_m2": -0.021, "asymmetry": 0.0, "isotope": "25Mg", "quadrupole_coupling_size_MHz": 0.099, "highest_NQR_line_MHz": 0.03}, "Br": {"Vzz_1e21_V_per_m2": 9.89, "asymmetry": 0.26, "Vzz_axis": "towards a neighbouring Mg", "isotope": "79Br", "quadrupole_coupling_size_MHz": 73.8, "highest_NQR_line_MHz": 37.3}}}, "ground_state": {"method": "r²SCAN+rVV10", "program": "dft", "energy_above_hull_meV_per_atom": 0, "magnetic_order": "none"}, "notes_on_the_results": {"notes": ["By Löwdin's projections, Br's p orbital along the axis of Vzz holds 1.88 electrons, and the two across it 1.94 each on average. These counts move charge from anions to cations, so they compare only between sites with like neighbours, and to about 0.03 electron. In our tests an imbalance of under 0.2 electron followed the gradient poorly."]}, "run_times": {"this_property": ["r²SCAN+rVV10 single point with electric field gradients (22 atoms, 54 k-points): 10 s on 16 vCPUs (Intel Xeon).", "r²SCAN+rVV10 single point (22 atoms, 54 k-points): 14 s on 16 vCPUs (Intel Xeon).", "Together these used 6.4 vCPU-minutes."]}}